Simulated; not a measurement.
{"formula": "GeSi2As3", "space_group": "C2/m", "property": "point defect", "of": {"defect": "Sn on As's site", "site": ["As", "4i", 0.3426, 0, 0.9507]}, "method": {"name": "HSE06 supercell at one k-point, with the atoms held where r²SCAN+rVV10 left them after a search in PBEsol, and corrected for its size", "program": "VASP 6.6.1, with our DFT code for the band gap and the permittivities, our DFT code for the step to the valence-band top, and pydefect 0.10.1 for the correction", "known_error": "Only two deep acceptors' levels were checked, which were 0.06 and 0.13 eV deeper than measured. Any check of this hybrid's levels against measurement, here or in the notes, used r²SCAN's step from the supercell's highest filled level to the valence-band top. None was repeated with the hybrid's own step, which is used here. That step is calculated in our DFT code, and is taken to be the same in VASP."}, "notes": ["Only the nearest neighbours are listed, so longer bonds may be left out.", "A shallow level's depth isn't the hybrid's own, since the model takes its mass and permittivity from the study in r²SCAN."], "caution": "The crystal's structure or ground state is in some doubt; see the notes after the results.", "structure": {"cell": {"a": 16.132, "b": 3.707, "c": 9.63, "beta": 105.05}, "sites": [["Ge", "4i", 0.0682, 0, 0.0923], ["Si", "4i", 0.262, 0, 0.7066], ["Si", "4i", 0.3683, 0, 0.582], ["As", "4i", 0.0388, 0, 0.3325], ["As", "4i", 0.3344, 0, 0.3269], ["As", "4i", 0.3426, 0, 0.9507]], "relaxed_in": "r²SCAN+rVV10", "starting_structure": "a calculated one from the Open Quantum Materials Database"}, "values": {"host_band_gap_eV": 1.25, "stable_charges": [0, -1], "transition_levels": [{"charges": "0/-1", "above_valence_band_eV": 0.06, "below_conduction_band_eV": 1.19, "kind": "shallow acceptor"}]}, "ground_state": {"method": "r²SCAN+rVV10", "program": "our DFT code", "energy_above_hull_meV_per_atom": 0, "magnetic_order": "none"}, "notes_on_the_results": {"notes": ["Charges from +1 to −1 were calculated, in a supercell of 48 atoms whose images lie 9.8 Å apart. There, at one mean-value k-point, away from Γ, VASP relaxed ten defect structures with PBEsol, and then, with r²SCAN+rVV10, the best at each charge that the defect held. A relaxation stops, often at its first step in the second functional, once it is predicted to gain under 4 meV more in the first or 8 meV in the second, and that gain is counted. One that runs out of steps may have up to 50 meV left. The size correction (after Kumagai and Oba) uses a static permittivity of 8.8 to 12.5 by axis. Of three sites it is on the one that is lowest at a charge of −1, by 0.02 and 0.18 eV in PBEsol. Its other charges were started only there, and on another site its levels may differ.", "VASP then ran HSE06 on two of the defect's structures and on the perfect cell, with the atoms held. Those are the states that were stable in r²SCAN or might become so, and the hybrid hasn't tested any other charge. The valence-band top is the perfect cell's highest level, moved by HSE06's own step from its k-point to the true top, and the gap of 1.3 eV is HSE06's by our DFT code. The step from the perfect cell's highest filled level to the valence-band top is 0.33 eV, by two HSE06 runs in our DFT code on r²SCAN+rVV10's structures: the perfect supercell at its one k-point, and the crystal's own cell on a k-mesh. Having only one k-point shifts that level, usually downwards through the exact exchange, and counting the step from it cancels that error.", "As the Fermi level rises through the gap, the defect's charge goes from 0 to −1. (0/−1) is shallow: no deeper state of its hole was found, and a hydrogen-like model with a calculated band mass of 0.53 free-electron masses binds it by roughly 0.059 eV. No positive state was found to be stable in the gap.", "Counting from the valence-band top, the study from r²SCAN+rVV10's energies, in the same gap, has (0/−1) shallow, about 0.059 eV from the valence-band top by a hydrogen-like model.", "At a charge of −1, it has 1 Si at 2.61 Å and 2 Ge at 2.65 Å, where As had 1 Si at 2.37 Å and 2 Ge at 2.45 Å, and lies 0.4 Å off the site.", "The remaining notes are on the crystal's structure and ground state.", "At its size, the gap in r²SCAN+rVV10 is typically 20 to 40% too narrow, by our tests, and can be under half the real one."]}, "run_times": {"this_property": ["Our DFT code, r²SCAN single point, 2 runs (12 atoms): 7 s (36 k-points) and 13 s (144 k-points) on 4 vCPUs (AMD EPYC).", "Our DFT code, r²SCAN single point with band energies (12 atoms, 36 k-points, bands at 90 k-points): 5 s on 16 vCPUs (AMD EPYC).", "Our DFT code, r²SCAN single point with band energies, 2 runs (12 atoms, 36 k-points): 13 s (bands at 32 k-points) and 16 s (bands at 45 k-points) on 4 vCPUs (AMD EPYC).", "Our DFT code, HSE06 single point with band energies (12 atoms, 60 k-points, bands at 4 k-points): 2.5 min on 16 vCPUs (AMD EPYC).", "Our DFT code, r²SCAN single point with band energies (12 atoms, 81 k-points, bands at 4 k-points): 12 s on 4 vCPUs (AMD EPYC).", "Our DFT code, r²SCAN DFPT Γ-point phonons, permittivity and Born charges with their ground state (12 atoms, 96 k-points, further k-points of its own for the field's response): 1.9 min on 16 vCPUs (AMD EPYC).", "pydefect, finite-size charge corrections, 10 runs: 2 to 4 s each on 4 vCPUs (Intel Xeon), summing to 24 s.", "Our DFT code, HSE06 single point of the perfect supercell for the step to the valence-band top (48 atoms, 1 k-point): 19 s on 16 vCPUs (Intel Xeon).", "Our DFT code, HSE06 single point with band edges for the step to the valence-band top (12 atoms, 84 k-points): 31 s on 16 vCPUs (Intel Xeon).", "Its runs, timed or not, include those on the perfect crystal, and the semilocal search for the defect's structures."]}}